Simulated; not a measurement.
{"formula": "BaSn2Bi3", "space_group": "Pmmn", "property": "relaxed structure and formation energy", "method": {"name": "r²SCAN+rVV10", "program": "dft"}, "notes": ["DFT took every step of the relaxation. No distortion of lower symmetry was looked for, except any that an order of spins or orbitals brings, so the crystal may be unstable against one.", "The values with spin–orbit coupling rest on a further run, with no atom moved. All the others leave it out.", "The hull is built from a list of measured and predicted phases of these elements, in the same method. Most of those were relaxed by a learned potential and then loosely by DFT, which in a few left the potential's cell as it was.", "Without spin–orbit coupling, which lowers free atoms of Tl, Pb, Bi and Po, the cohesive energy is too high.", "The states at the Fermi level are averaged over about 0.1 eV.", "A label such as Bi1 counts that element's sites, in the structure's order.", "The formation energy is relative to bcc Ba, grey Sn and rhombohedral Bi.", "Our list of phases has no other structure of this formula, so none was compared."], "caution": "Some of these results are doubtful; see the notes after them.", "values": {"formation_energy_eV_per_atom": -0.293, "energy_above_hull_meV_per_atom": 116, "cohesive_energy_eV_per_atom": 3.09, "band_gap_eV": 0.0, "states_at_fermi_level_per_eV_per_atom": 0.34, "unenhanced_sommerfeld_coefficient_mJ_per_K2_per_mol_of_atoms": 0.8, "density_g_per_cm3": 8.04, "volume_Å3_per_atom": 34.49, "magnetic_order": "none", "formation_energy_with_spin_orbit_eV_per_atom": -0.293, "band_gap_with_spin_orbit_eV": 0.0, "states_at_fermi_level_with_spin_orbit_per_eV_per_atom": 0.39, "dimensions_of_bonding": 3, "is_polar": false, "nearest_neighbours_Å": {"Sn–Bi": 3.03, "Ba–Bi": 3.55}, "neighbours": {"Ba": "6 Bi (2 at 3.55, 2 at 3.57 and 2 at 3.80 Å) and 4 Sn at 3.60 Å [2 more Bi at 4.04 Å]", "Sn": "4 Bi (2 at 3.03, 1 at 3.20 and 1 at 3.30 Å) and 2 Ba at 3.60 Å", "Bi1": "2 Sn at 3.30 Å, 4 Bi at 3.52 Å and 4 Ba (2 at 3.55 and 2 at 3.57 Å)", "Bi2": "3 Sn (2 at 3.03 and 1 at 3.20 Å), 2 Bi at 3.52 Å and 1 Ba at 3.80 Å [1 more Ba at 4.04 Å]"}, "shortest_distances_of_other_pairs_Å": {"Sn–Sn": 3.8}, "lowest_mixture_of_other_formulas": [{"formula": "BaBi2", "space_group": "P2_1/m", "share_of_atoms": 0.5, "formation_energy_eV_per_atom": -0.817, "structure_is_by_analogy": true}, {"formula": "Sn", "share_of_atoms": 0.333}, {"formula": "Bi", "share_of_atoms": 0.167}], "energy_above_that_mixture_meV_per_atom": 116}, "structure": {"origin_choice": 2, "cell": {"a": 4.405, "b": 16.774, "c": 5.601}, "sites": [["Ba", "2a", 0.25, 0.25, 0.2653], ["Sn", "4e", 0.25, 0.5888, 0.5739], ["Bi", "2b", 0.25, 0.75, 0.2368], ["Bi", "4e", 0.25, 0.0866, 0.7964]], "relaxed_in": "r²SCAN+rVV10", "before_relaxation": {"source": "a calculated one from the Alexandria database", "space_group": "Pmmn", "origin_choice": 2, "cell": {"a": 4.486, "b": 17.094, "c": 5.617}, "sites": [["Ba", "2a", 0.25, 0.25, 0.2503], ["Sn", "4e", 0.25, 0.5878, 0.5986], ["Bi", "2b", 0.25, 0.75, 0.2562], ["Bi", "4e", 0.25, 0.0917, 0.7786]]}}, "notes_on_the_results": {"notes": ["Started from a learned potential's guess instead, DFT relaxes the crystal into another form, which isn't clearly lower.", "No lower state came from starting with parallel or opposed spins."], "on_the_method": {"known_error": "On compounds with a large volume per atom in our tests, it missed measured formation enthalpies by 0.06 eV per atom and volumes by 1.7% on average. Its competing phases and elements may have used any of our builds. Put on one zero, their energies agreed within 0.13 meV per atom in nine of ten, but about one magnetic run in fifty ended in another state."}}, "run_times": {"relaxation_and_ground_state": ["The learned potential PET-MAD, first guess at the structure, which DFT may not use (12 atoms): 18 s on 4 vCPUs (AMD EPYC).", "r²SCAN+rVV10 single point, 6 runs (12 atoms): from 13 s (100 k-points, light settings) to 17 s (24 k-points, spin-polarised) on 4 vCPUs (AMD EPYC), summing to 84 s.", "r²SCAN+rVV10 single point, 9 runs: from 9 s to 27 s (both of those: 12 atoms, 100 k-points, spin-polarised, light settings) on 16 vCPUs, summing to 2.5 min.", "r²SCAN+rVV10 relaxation, 4 runs (12 atoms): from 10 s (40 k-points, 5 steps) to 29 s (112 k-points, 9 steps) on 16 vCPUs, summing to 83 s.", "r²SCAN+rVV10 single point with band energies (12 atoms, 112 k-points, bands at 130 k-points): 13 s on 16 vCPUs (AMD EPYC).", "r²SCAN+rVV10 single point with density of states (12 atoms, 64 k-points, 512-point k-mesh for the density of states): 12 s on 16 vCPUs (AMD EPYC).", "r²SCAN+rVV10+SOC single point with density of states (12 atoms, 64 k-points, 512-point k-mesh for the density of states): 58 s on 16 vCPUs (AMD EPYC).", "Together these used 91 vCPU-minutes."]}}